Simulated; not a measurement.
{"formula": "Ca4Fe9O17", "space_group": "C2", "property": "surface energy and work function", "of": {"face": "(0 0 1)", "terminations": ["O, with Fe3O at 0.25 Å beneath it as cut", "3 O, with Fe at 0.65 Å beneath it as cut"]}, "method": {"name": "r²SCAN on a slab", "program": "dft", "known_error": "In our r²SCAN tests on four faces of Fe and Ni, work functions were 0.25 to 1.0 eV too low, and Fe's mean surface energy matched measurement; other magnets' are untested."}, "notes": ["The slab was started in the crystal's magnetic order, and no other was tried at the face.", "The surface stress is rough: in our test on one face of a metal, it went from 0.8 to 1.9 N/m with the mesh and the thickness.", "The moments are sizes, for each element's outermost atoms, however deep those lie. Each is within a sphere whose radius is about 0.4 of its atom's shortest bond, so a change in that bond at the face changes the value by that alone.", "The cut breaks 9.7 Fe–O (1.94 to 1.98 Å) and 6.5 Ca–O (2.51 to 2.85 Å) bonds per nm², for the two new faces together.", "The slab's two sides differ, so its energy and stress are their means, and any pair of numbers is in the order of the terminations.", "The slab's atoms weren't shaken in DFT, so any distortion that orders the orbitals at the face may have been missed. In our tests with a U on six faces whose ions have a choice of orbitals, shaking lowered two surface energies, by 12 and 23%.", "The slab is bare and stoichiometric. A learned potential (PET-OMat) chose its cut and starting positions, from which r²SCAN relaxed it, with its middle held. A reconstruction may have been missed, and no other thickness was tried.", "The remaining notes are on the crystal's structure and ground state.", "A non-collinear magnetic order, of which none was calculated, may be lower.", "Without a U, r²SCAN can turn an insulating oxide or halide with moments into a metal.", "r²SCAN can give a metal moments that are too large, or that the real one lacks, and can choose the wrong order."], "caution": "Some of these results are doubtful; see the notes after them.", "structure": {"cell": {"a": 10.365, "b": 5.972, "c": 11.395, "beta": 98.68}, "sites": [["Ca", "4c", 0.0409, 0.0004, 0.7531], ["Ca", "4c", 0.207, 0.5, 0.7453], ["Fe", "2a", 0, 0.247, 0], ["Fe", "2a", 0, 0.7517, 0], ["Fe", "2b", 0, 0.6636, 0.5], ["Fe", "4c", 0.1287, 0.4993, 0.2701], ["Fe", "4c", 0.1675, 0.1677, 0.5003], ["Fe", "4c", 0.2485, 0.0045, 0.9915], ["O", "2b", 0, 0.994, 0.5], ["O", "4c", 0.0067, 0.6538, 0.6742], ["O", "4c", 0.0992, 0.5015, 0.1026], ["O", "4c", 0.1005, 0.9948, 0.0982], ["O", "4c", 0.1346, 0.2094, 0.3296], ["O", "4c", 0.1461, 0.2569, 0.9017], ["O", "4c", 0.1533, 0.7508, 0.9028], ["O", "4c", 0.1669, 0.5031, 0.5226], ["O", "4c", 0.2141, 0.1371, 0.671]], "relaxed_in": "r²SCAN", "starting_structure": "a calculated one from the Materials Project", "slab": {"atoms": 30, "thickness_A": 11.3, "surface_cell": {"a": 5.97, "b": 5.98, "gamma": 119.9}}}, "values": {"mean_surface_energy_J_per_m2": 1.2, "work_function_eV": [3.84, 5.56], "mean_tensile_surface_stress_averaged_over_directions_N_per_m": 2.3, "outer_atoms_move_out_from_slab_middle_A": [{"O": 0.19}, {"O": -0.15}], "moment_within_spheres_of_topmost_atoms_μB": [{"Fe": 3.47, "O": 0.07}, {"Fe": 2.99, "O": 0.16}], "their_moment_within_spheres_in_the_crystal_μB": [{"Fe": 3.69, "O": 0.07}, {"Fe": 3.57, "O": 0.13}]}, "ground_state": {"method": "r²SCAN", "program": "dft", "energy_above_hull_meV_per_atom": 15, "magnetic_order": "ferrimagnetic", "kind_of_order_is_decided_in_this_method": false}, "notes_on_the_results": {"notes": ["In r²SCAN+U (U = 2.5 eV on Fe) the crystal has a gap of 0.34 eV. Here it's relaxed and cut without the U, which our slabs keep only for closed shells, or for magnets with a clear gap. The slab's d or f electrons may still have settled in other orbitals than the crystal's, which isn't checked directly.", "The remaining notes are on the crystal's structure and ground state.", "The magnetic order is undecided, since the lowest states are too close to rank with confidence.", "The ground state's Fermi level lies about 0.3 eV above a gap of about 0.7 eV, with 1 electron between them for every 30 atoms."]}, "run_times": {"this_property": ["The learned potential PET-OMat, first guess at the structure, which DFT may not use (30 atoms): 11 s on 4 vCPUs (AMD EPYC).", "The learned potential PET-OMat, screening and relaxations of candidate slabs, 5 runs: from 72 s (at most 96 atoms, 1 face) to 5.3 min (at most 96 atoms, 11 faces) on 16 vCPUs (AMD EPYC), summing to 13 min.", "r²SCAN relaxation in a fixed cell, 5 runs (spin-polarised, cell with vacuum): from 4.0 min (60 atoms, 28 k-points, 6 steps) to 11 min (60 atoms, 28 k-points, 7 steps) on 16 vCPUs, summing to 37 min.", "r²SCAN single point, 8 runs (spin-polarised): from 3.6 min (30 atoms, 100 k-points, cell with vacuum) to 13 min (60 atoms, 50 k-points, cell with vacuum) on 16 vCPUs, summing to 58 min.", "Together these used 29 vCPU-hours.", "These runs were for 5 cuts of its faces together."]}}